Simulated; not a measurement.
{"formula": "Y5Mg4", "space_group": "P6_3/mcm", "property": "orbital make-up of the electronic states", "method": {"name": "r²SCAN, with Löwdin's projections of the states", "program": "our DFT code", "known_error": "In our tests on 61 crystals, our DFT code and VASP agreed within 0.05 eV on a centre and 1 point on a share nine times in ten, but another choice of orbitals often changes a share by 10 to 60% of itself, and typically moves a centre by 0.1 eV, or by 0.3 for an early metal's d and 0.7 for a metal's p."}, "notes": ["Our DFT code projects the states on free atoms' orbitals, made orthogonal by Löwdin's method, and our own script averages over energy, so counts and shares are approximate."], "caution": "The crystal's structure or ground state is in some doubt; see the notes after the results.", "values": {"filled_shells": null, "shares_at_the_fermi_level_percent": null}, "structure": {"cell": {"a": 9.483, "c": 6.71}, "sites": [["Y", "4d", "1/3", "2/3", 0], ["Y", "6g", 0.3112, 0, 0.25], ["Mg", "2b", 0, 0, 0], ["Mg", "6g", 0.648, 0, 0.25]], "relaxed_in": "r²SCAN", "starting_structure": "a calculated one from the Alexandria database"}, "ground_state": {"method": "r²SCAN", "program": "our DFT code", "energy_above_hull_meV_per_atom": 97, "magnetic_order": "antiferromagnetic", "kind_of_order_is_decided_in_this_method": false}, "notes_on_the_results": {"notes": ["A run for this analysis departs from the ground state's: a moment differs by 0.30 μB. So one of the two isn't converged, or they are in different states. For that reason its figures, which follow, don't count as the crystal's values. Filled states per atom, of the shells that this analysis covers, with their centre, and in brackets their mean energies around the 10% and the 90% mark: Y 4d, 2.3 electrons at −0.92 eV (−2.56 to −0.11). Energies are from the Fermi level, and states are counted down to −17 eV. A shell may have gaps between its marks, and a little weight in a distant band can pull either one far out. The d shell of Y is wide enough to take in part of its neighbours' states, so its count can be too high.", "A run for this analysis departs from the ground state's: a moment differs by 0.30 μB. So one of the two isn't converged, or they are in different states. For that reason its figures, which follow, don't count as the crystal's values. States at the Fermi level, per eV and per atom of each element: Y 4d 1.653. So the states there are 79% Y 4d and 21% in other orbitals. The d shell of Y is wide enough to take in part of its neighbours' states, so its share can be too high. All the states, of both spins, per eV and atom: 1.169 at the Fermi level. Below it they average 1.512 over 0.3 eV and 0.900 over 1.5 eV, and above it 1.183 and 0.858. Within 1.5 eV of the Fermi level, and averaged over about 0.1 eV, that density is highest (1.54) at −0.10 eV, and stays above half of that from −0.93 to +0.78 eV. It is lowest (0.39) at +1.10 eV.", "The remaining notes are on the crystal's structure and ground state.", "The magnetic order is undecided, since the lowest states are too close to rank with confidence. DFT often gives a metal weak moments that the real one lacks, so this one's may not be real.", "In its magnetic order, a distortion strains the crystal by up to 0.4% and shifts atoms by up to 0.02 Å, which is averaged out in the structure that is given."]}, "run_times": {"this_property": ["Our DFT code, r²SCAN single point with density of states, 3 runs (36 atoms, 280-point k-mesh for the density of states, spin-polarised): from 8.7 min (72 k-points) to 70 min (192 k-points) on 16 vCPUs (Intel Xeon), summing to 1.8 h.", "Our DFT code, r²SCAN single point with density of states (36 atoms, 192 k-points, 280-point k-mesh for the density of states, spin-polarised): 6.6 min on 32 vCPUs (AMD EPYC).", "Together these used 33 vCPU-hours."]}}